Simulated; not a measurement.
{"formula": "La3ZnN", "space_group": "R-3c", "property": "surface energy and work function", "of": {"face": "(0 0 0 1)", "termination": "half a plane of N, with La3Zn at 1.46 Å beneath it as cut"}, "method": {"name": "r²SCAN+rVV10 on a slab", "program": "dft", "known_error": "In our r²SCAN tests, work functions were 0.2 eV too low on average and up to 0.7 (37 faces of 16 crystals), and five elements' mean surface energies within 21% of measurement; compounds' are untested."}, "notes": ["The surface stress is rough: in our test on one face of a metal, it went from 0.8 to 1.9 N/m with the mesh and the thickness.", "The cut leaves half of one plane on each side, and a face that ends in a whole plane can have very different values.", "The cut breaks 13.7 La–La (3.60 Å), 13.7 La–Zn (3.60 Å) and 6.9 La–N (2.57 Å) bonds per nm², for the two new faces together.", "The slab is bare and stoichiometric. A learned potential (PET-OMat) chose its cut and starting positions, from which r²SCAN+rVV10 relaxed it. A reconstruction may have been missed, and no other thickness was tried."], "structure": {"cell": {"a": 7.103, "c": 17.505}, "sites": [["La", "18e", 0.4289, 0, 0.25], ["Zn", "6a", 0, 0, 0.25], ["N", "6b", 0, 0, 0]], "relaxed_in": "r²SCAN+rVV10", "starting_structure": "a calculated one from the Alexandria database", "slab": {"atoms": 60, "thickness_A": 17.5, "surface_cell": {"a": 7.1, "b": 12.3, "gamma": 90.0}}}, "values": {"surface_energy_J_per_m2": 1.13, "work_function_eV": 3.09, "tensile_surface_stress_averaged_over_directions_N_per_m": 0.7, "outer_atoms_move_out_from_slab_middle_A": {"N": -0.72}}, "ground_state": {"method": "r²SCAN+rVV10", "program": "dft", "energy_above_hull_meV_per_atom": 0, "magnetic_order": "none"}, "notes_on_the_results": {"notes": ["Another cut of this face gives 1.18 J/m², as the mean of its two sides."]}, "run_times": {"this_property": ["The learned potential PET-OMat, first guess at the structure, which DFT may not use (10 atoms): 9 s on 4 vCPUs (AMD EPYC).", "The learned potential PET-OMat, screening and relaxations of candidate slabs, 3 runs (at most 112 atoms): from 35 s (1 face) to 6.5 min (13 faces) on 16 vCPUs, summing to 8.4 min.", "r²SCAN+rVV10 relaxation in a fixed cell, 6 runs (cell with vacuum): from 81 s (30 atoms, 36 k-points, 5 steps) to 9.6 min (60 atoms, 18 k-points, 8 steps) on 16 vCPUs, summing to 27 min.", "r²SCAN+rVV10 single point, 12 runs: from 19 s (10 atoms, 768 k-points) to 5.7 min (60 atoms, 40 k-points, cell with vacuum) on 16 vCPUs, summing to 24 min.", "Together these used 16 vCPU-hours.", "These runs were for 6 cuts of its faces together."]}}